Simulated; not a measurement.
{"formula": "C28H28CdCl2N8", "space_group": "P-1", "property": "surface energy and band edges", "of": {"face": "(0 1 0)", "termination": "3 H (out of 4 H), with H (out of 4 H) at 0.15 Å and C at 0.89 Å beneath it as cut"}, "method": {"name": "r²SCAN+rVV10 on a slab", "program": "dft"}, "notes": ["The cut isn't flat, but goes round some atoms.", "The cut breaks only long contacts, 2.3 H–Cl (2.49 Å) per nm², for the two new faces together.", "The slab is bare and stoichiometric. A learned potential (PET-OMat) chose its cut and starting positions, from which r²SCAN+rVV10 relaxed it.", "The remaining notes are on the crystal's structure and ground state.", "The gap in r²SCAN+rVV10 is typically 20 to 30% too narrow, by our tests."], "caution": "Some of these results are doubtful; see the notes after them.", "values": {"surface_energy_J_per_m2": null, "ionisation_energy_eV": null, "electron_affinity_eV": null}, "structure": {"cell": {"a": 7.772, "b": 8.842, "c": 11.107, "alpha": 110.57, "beta": 91.05, "gamma": 108.95}, "sites": [["Cd", "1a", 0, 0, 0], ["C", "2i", 0.01, 0.2075, 0.3149], ["C", "2i", 0.0433, 0.3039, 0.8645], ["C", "2i", 0.0568, 0.6064, 0.1618], ["C", "2i", 0.0773, 0.708, 0.5937], ["C", "2i", 0.2231, 0.7877, 0.7898], ["C", "2i", 0.2338, 0.8125, 0.1052], ["C", "2i", 0.3019, 0.0668, 0.5174], ["C", "2i", 0.3591, 0.6266, 0.6073], ["C", "2i", 0.369, 0.14, 0.6499], ["C", "2i", 0.3919, 0.6319, 0.3838], ["C", "2i", 0.3928, 0.635, 0.1591], ["C", "2i", 0.3914, 0.1415, 0.4342], ["C", "2i", 0.4563, 0.7058, 0.5165], ["C", "2i", 0.4757, 0.71, 0.3002], ["N", "2i", 0.0686, 0.8248, 0.1003], ["N", "2i", 0.0818, 0.8412, 0.8068], ["N", "2i", 0.2243, 0.7048, 0.6621], ["N", "2i", 0.2324, 0.6818, 0.1413], ["H", "2i", 0.0189, 0.4938, 0.1868], ["H", "2i", 0.0519, 0.6538, 0.489], ["H", "2i", 0.1313, 0.1783, 0.3284], ["H", "2i", 0.1879, 0.3256, 0.8631], ["H", "2i", 0.1812, 0.9501, 0.4787], ["H", "2i", 0.2752, 0.5112, 0.3444], ["H", "2i", 0.2879, 0.4876, 0.5564], ["H", "2i", 0.3011, 0.0799, 0.7147], ["H", "2i", 0.3282, 0.8058, 0.8639], ["H", "2i", 0.3561, 0.8953, 0.0846], ["H", "2i", 0.3438, 0.0816, 0.3302], ["H", "2i", 0.3482, 0.4941, 0.1209], ["H", "2i", 0.4552, 0.648, 0.6897], ["H", "2i", 0.4906, 0.6837, 0.1003], ["Cl", "2i", 0.3513, 0.1978, 0.0726]], "relaxed_in": "r²SCAN+rVV10", "starting_structure": "a measured one from the Crystallography Open Database", "slab": {"atoms": 134, "thickness_A": 15.5, "surface_cell": {"a": 7.77, "b": 11.11, "gamma": 89.0}}}, "ground_state": {"method": "r²SCAN+rVV10", "program": "dft", "energy_above_hull_meV_per_atom": 188, "magnetic_order": "none"}, "notes_on_the_results": {"notes": ["More than 3.5 Å below the face, neighbouring atoms move 0.7 Å against each other as the slab relaxes, so it may no longer be a piece of this crystal. So its figures are unreliable, and none is given as a value."], "on_the_method": {"known_error": "None applies, since it gives no value."}}, "run_times": {"this_property": ["The learned potential PET-OMat, first guess at the structure, which DFT may not use (67 atoms): 46 s on 4 vCPUs (AMD EPYC).", "The learned potential PET-OMat, screening and relaxations of candidate slabs, 6 runs: from 8 s (at most 128 atoms) to 15 min (at most 200 atoms, 7 faces) on 16 vCPUs (AMD EPYC), summing to 35 min.", "r²SCAN+rVV10 relaxation in a fixed cell, 5 runs (cell with vacuum): from 76 s (134 atoms, 6 k-points, 11 steps) to 2.8 min (201 atoms, 4 k-points, 16 steps) on 16 vCPUs (AMD EPYC), summing to 9.4 min.", "r²SCAN+rVV10 single point, 9 runs: from 10 s (67 atoms, 24 k-points) to 60 s (201 atoms, 6 k-points, cell with vacuum) on 16 vCPUs (AMD EPYC), summing to 4.5 min.", "r²SCAN+rVV10 single point with band energies, 4 runs: from 8 s (67 atoms, 12 k-points, bands at 1 k-point) to 2.0 min (201 atoms, 6 k-points, bands at 14 k-points, cell with vacuum) on 16 vCPUs (AMD EPYC), summing to 4.1 min.", "HSE06 single point with band energies (67 atoms, 12 k-points, bands at 2 k-points): 27 s on 32 vCPUs (AMD EPYC).", "HSE06 single point (134 atoms, 4 k-points, cell with vacuum): 2.2 min on 16 vCPUs (AMD EPYC).", "Together these used 15 vCPU-hours.", "These runs were for 3 cuts of its faces together."]}}